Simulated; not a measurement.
{"formula": "LaFeSi2", "space_group": "Cmcm", "property": "relaxed structure and formation energy", "method": {"name": "r²SCAN", "program": "dft", "known_error": "On magnetic metals in our tests, it missed measured formation enthalpies by 0.08 eV per atom and volumes by 2% on average."}, "notes": ["A learned potential took the relaxation's first steps, and DFT finished it. No distortion of lower symmetry was looked for, except any that an order of spins or orbitals brings, so the crystal may be unstable against one.", "The hull is built from a list of measured and predicted phases of these elements, in the same method. Most of those were relaxed by a learned potential and then loosely by DFT, which in a few left the potential's cell as it was.", "In our tests the cohesive energies of 22 transition metals missed by 0.4 eV per atom on average, and a compound carries its elements' errors in proportion.", "The states at the Fermi level are averaged over about 0.1 eV.", "A label such as Si1 counts that element's sites, in the structure's order.", "The formation energy is relative to double hcp La, ferromagnetic bcc Fe and diamond Si.", "r²SCAN puts the magnetic metals Cr, Fe and Co too low in energy beside many of their compounds, so one that has been made can seem unstable, most of all where that element is among its competing phases. In our tests, the formation energies of CoSb, Co₂P, Zr₂Co, HfCo₂, FeGe, FeSi and Cr₃Si lay about 0.1 to 0.2 eV per atom above measured ones, but those of Pt's alloys with Cr or Fe (CrPt₃, FePt, FePt₃ and Fe₃Pt) lay about as far below.", "r²SCAN can give a metal moments that are too large, or that the real one lacks, and can choose the wrong order."], "caution": "Some of these results are doubtful; see the notes after them.", "structure": {"cell": {"a": 4.224, "b": 17.221, "c": 4.092}, "sites": [["La", "4c", 0, 0.1051, 0.25], ["Fe", "4c", 0, 0.7498, 0.25], ["Si", "4c", 0, 0.3158, 0.25], ["Si", "4c", 0, 0.4632, 0.25]], "relaxed_in": "r²SCAN", "before_relaxation": {"source": "a calculated one from the Materials Project", "space_group": "Cmcm", "cell": {"a": 4.163, "b": 17.116, "c": 4.042}, "sites": [["La", "4c", 0, 0.1086, 0.25], ["Fe", "4c", 0, 0.7498, 0.25], ["Si", "4c", 0, 0.3081, 0.25], ["Si", "4c", 0, 0.4624, 0.25]]}}, "values": {"formation_energy_eV_per_atom": -0.581, "energy_above_hull_meV_per_atom": 3, "cohesive_energy_eV_per_atom": 5.06, "band_gap_eV": 0.0, "states_at_fermi_level_per_eV_per_atom": 0.39, "unenhanced_sommerfeld_coefficient_mJ_per_K2_per_mol_of_atoms": 0.92, "density_g_per_cm3": 5.6, "volume_Å3_per_atom": 18.6, "magnetic_order": "antiferromagnetic", "kind_of_order_is_decided_in_this_method": true, "net_moment_μB_per_formula_unit": 0.0, "dimensions_of_bonding": 3, "is_polar": false, "nearest_neighbours_Å": {"Fe–Si": 2.34, "Si–Si": 2.41, "La–Si": 3.17}, "neighbours": {"La": "10 Si (4 at 3.17, 2 at 3.23 and 4 at 3.24 Å) and 4 Fe (2 at 3.23 and 2 at 3.27 Å) [1 more Si at 3.63 Å]", "Fe": "4 Si (2 at 2.34 and 2 at 2.40 Å), 4 Fe at 2.94 Å and 4 La (2 at 3.23 and 2 at 3.27 Å)", "Si1": "4 Fe (2 at 2.34 and 2 at 2.40 Å), 1 Si at 2.54 Å and 4 La at 3.24 Å [1 more La at 3.63 Å]", "Si2": "3 Si (2 at 2.41 and 1 at 2.54 Å) and 6 La (4 at 3.17 and 2 at 3.23 Å)"}, "lowest_mixture_of_other_formulas": [{"formula": "La6Si11", "space_group": "P2_1/c", "share_of_atoms": 0.5, "formation_energy_eV_per_atom": -0.733, "structure_is_by_analogy": true}, {"formula": "LaFe3Si2", "space_group": "P6_3/mmc", "share_of_atoms": 0.441, "formation_energy_eV_per_atom": -0.456, "structure_is_from": "Alexandria"}, {"formula": "FeSi", "space_group": "P2_13", "share_of_atoms": 0.059, "formation_energy_eV_per_atom": -0.276, "structure_is_from": "the Materials Project"}], "energy_above_that_mixture_meV_per_atom": 3}, "notes_on_the_results": {"notes": ["An estimate puts this formula's other structure higher. It rests on a stored DFT result in the DFT code's r²SCAN.", "In its magnetic order, a distortion strains the crystal by up to 0.8%, which is averaged out in the structure that is given."]}, "run_times": {"relaxation_and_ground_state": ["r²SCAN single point, 6 runs (8 atoms): from 7 s (320 k-points, light settings) to 2.0 min (320 k-points, spin-polarised, light settings) on 4 vCPUs (AMD EPYC), summing to 3.6 min.", "r²SCAN single point, 11 runs (spin-polarised): from 13 s (16 atoms, 160 k-points, light settings) to 2.0 min (32 atoms, 120 k-points, light settings) on 16 vCPUs, summing to 8.4 min.", "r²SCAN relaxation, with its SCF unconverged (8 atoms, 270 k-points, spin-polarised, 1 step): 2.3 min on 16 vCPUs (Intel Xeon).", "r²SCAN relaxation, 4 runs: from 27 s (8 atoms, 270 k-points, 8 steps) to 3.5 min (8 atoms, 270 k-points, spin-polarised, 7 steps) on 16 vCPUs (AMD EPYC), summing to 9.7 min.", "r²SCAN single point with band energies (16 atoms, 350 k-points, bands at 412 k-points, spin-polarised): 2.6 min on 16 vCPUs (AMD EPYC).", "Together these used 6.4 vCPU-hours."]}}